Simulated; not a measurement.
{"material": "amorphous Ga₇₁Si₂₉ oxide", "family": "amorphous oxide semiconductors", "design": {"base": "Ga", "second": "Si", "second_percent": 29, "third": null, "third_percent": 0, "fourth": null, "fourth_percent": 0}, "nominal_atomic_percent": {"Ga": 26.84, "O": 62.19, "Si": 10.96}, "method": "One cell of this glass, which learned potentials quenched from the melt and DFT then relaxed. One cell's values scatter about the glass's. Springs kept the hot anions from pairing. So fast a quench leaves more disorder than a real glass has, and the composition may really crystallise or unmix. VASP then calculated the cells in r²SCAN+rVV10 at one k-point, without spin. A cell counts as relaxed if no force is over 0.15 eV/Å. A learned potential proposes how the ions follow a strain or a field, and directions in which it slides are pinned. That can leave one cell's modulus a fifth too high. The moduli are Voigt's averages, an upper bound. Neighbours are counted within 1.32 times the cation's usual distance to its three nearest anions, and their means are over the cations. The mean bond length averages each kind of bond's median. The formation energy is from the elements' crystals and molecules, whose runs had their own cutoff and k-meshes, with no correction. The electrons' responses are plain r²SCAN's. The spectrum is of independent electrons on a finer mesh, with the empty bands raised by HSE06's shift. Tauc's line is fitted where α is 30,000 to 200,000 per cm, and no gap is given where it ends well below the cells' lowest transitions. The index is at 633 nm, from ε∞ in a finite field, with that spectrum's dispersion.", "check_against_measurements": {"summary": "Against measurements on dense films and bulk glasses of oxides and oxynitrides, this method's mean error, and its root-mean-square error in a change, were: density 1% low and 5% (45 cases); Young's modulus 18% low and 21% (29 cases); index 1% high and 3% (34 cases); dielectric constant κ 3% low and 37% (76 cases); Tauc gap 13% low and 23% (31 cases, and 1 with no value). Over amorphous materials of all sorts, they were 1% high and 2% for 50 bond lengths, and 1% high and 13% for 53 coordination numbers. No formation energy or thermal conductivity was compared.", "properties": {"density": {"bar": "met", "least_change_taken_as_resolved": "12%"}, "Young's modulus": {"bar": "missed, with an error in a change of 21% (23% among films), against a bar of 11% and 64% for predicting no change", "least_change_taken_as_resolved": "26%"}, "refractive index": {"bar": "missed, with an error in a change of 4.1% among films, against a bar of 3.5% and 19% for predicting no change", "least_change_taken_as_resolved": "7%"}, "dielectric constant κ": {"bar": "missed, with an error in a change of 37% (45% among films), against a bar of 15% and 90% for predicting no change", "least_change_taken_as_resolved": "57%"}, "mean bond length": {"bar": "missed, with an error in a change of 2.7% among films, against a bar of 2% and 22% for predicting no change", "least_change_taken_as_resolved": "4%"}, "mean coordination number": {"bar": "missed, with an error in a change of 13% (15% among films), against a bar of 10% and 69% for predicting no change", "least_change_taken_as_resolved": "17%"}}}, "atoms_in_the_cell": {"Ga": 26, "O": 61, "Si": 11}, "density_g_per_cm3": 4.106, "youngs_modulus_gpa": 84.817, "mean_coordination": 4.405, "mean_bond_length_angstrom": 1.818, "formation_energy_ev_per_atom": -2.284, "static_dielectric_constant": 8.241, "refractive_index": 1.724, "tauc_gap_ev": 4.254, "bulk_modulus_gpa": 71.909, "shear_modulus_gpa": 32.537, "electronic_dielectric_constant": 2.912, "hse06_gap_between_levels_at_gamma_ev": 4.22, "failures": [], "structure_from_the_learned_potential": {"cubic_cell_side_angstrom": 10.9, "positions_angstrom": {"Ga": [[10.103, 2.482, 2.803], [5.288, 8.435, 1.508], [10.808, 7.353, 3.582], [8.348, 4.021, 5.042], [0.629, 1.422, 9.337], [2.535, 7.01, 2.225], [10.477, 5.975, 6.006], [6.057, 5.286, 9.297], [7.586, 7.202, 4.219], [1.776, 9.021, 9.596], [0.754, 6.542, 8.722], [5.239, 3.755, 1.54], [4.887, 7.994, 4.638], [3.538, 10.324, 3.085], [8.877, 5.638, 8.852], [7.684, 2.639, 8.104], [7.786, 1.3, 4.931], [10.784, 5.569, 0.87], [9.994, 8.689, 7.319], [5.732, 0.457, 0.397], [3.482, 6.089, 10.487], [10.719, 3.559, 7.367], [5.254, 10.892, 5.825], [6.303, 6.04, 6.482], [0.982, 9.753, 1.921], [4.618, 2.756, 9.634]], "O": [[4.573, 0.801, 9.629], [4.636, 4.635, 10.597], [8.833, 9.771, 8.083], [9.608, 6.84, 7.411], [0.683, 6.857, 1.985], [7.526, 0.589, 0.465], [5.097, 6.985, 9.457], [6.233, 3.424, 8.931], [9.22, 0.338, 4.426], [5.818, 7.617, 3.061], [3.577, 7.139, 5.502], [9.124, 3.825, 8.365], [2.444, 8.796, 2.803], [2.258, 7.112, 9.614], [4.819, 10.294, 1.765], [0.655, 8.384, 8.243], [6.675, 4.778, 1.726], [7.036, 10.677, 6.222], [9.855, 1.117, 1.656], [6.373, 7.693, 5.681], [7.25, 0.93, 8.531], [9.406, 6.553, 4.407], [3.881, 7.249, 1.016], [7.148, 5.39, 4.946], [8.098, 8.911, 3.824], [8.437, 3.085, 0.538], [2.931, 5.713, 3.403], [0.153, 3.733, 1.454], [1.98, 0.352, 2.519], [10.574, 9.195, 3.115], [0.917, 9.438, 0.207], [4.698, 2.978, 5.931], [3.456, 3.287, 8.263], [4.421, 9.785, 4.61], [2.001, 5.038, 0.409], [9.808, 1.265, 9.961], [4.882, 5.248, 7.306], [5.084, 2.241, 0.559], [3.387, 1.569, 4.09], [10.396, 6.003, 9.979], [2.753, 4.639, 5.872], [0.536, 1.993, 7.635], [0.722, 2.328, 3.816], [2.004, 10.899, 8.983], [10.046, 4.214, 5.71], [2.59, 2.899, 1.969], [7.242, 5.988, 8.017], [6.242, 9.301, 8.259], [1.036, 6.583, 4.966], [0.721, 5.22, 7.478], [5.944, 9.091, 10.812], [1.675, 2.459, 10.452], [7.731, 2.656, 6.216], [9.126, 5.51, 1.623], [7.678, 5.409, 10.341], [3.828, 9.276, 9.124], [4.948, 3.57, 3.316], [5.887, 1.26, 4.486], [8.507, 2.797, 3.693], [10.21, 8.991, 5.551], [4.007, 0.217, 7.093]], "Si": [[2.079, 1.893, 3.133], [8.888, 1.474, 0.381], [2.61, 5.977, 4.958], [4.755, 2.471, 4.409], [5.341, 8.581, 9.387], [8.008, 4.634, 0.863], [3.608, 10.872, 8.614], [3.889, 4.023, 6.898], [1.631, 3.474, 0.772], [7.405, 10.403, 7.832], [9.432, 9.665, 4.296]]}}, "structure_relaxed_by_dft": {"cubic_cell_side_angstrom": 10.78, "positions_angstrom": {"Ga": [[9.978, 2.621, 2.783], [5.272, 8.274, 1.483], [0.377, 7.719, 3.692], [8.23, 4.031, 4.938], [0.655, 1.455, 9.161], [2.389, 6.645, 2.107], [10.459, 5.946, 5.836], [5.962, 5.159, 9.107], [7.699, 7.235, 4.24], [1.753, 8.96, 9.56], [0.732, 6.479, 8.649], [4.971, 3.651, 1.571], [4.95, 7.882, 4.475], [3.174, 9.862, 2.967], [8.76, 5.589, 8.687], [7.621, 2.599, 7.972], [7.647, 1.299, 4.842], [10.43, 5.65, 0.971], [10.014, 8.619, 7.108], [5.608, 0.323, 0.436], [3.506, 6.05, 10.36], [10.629, 3.517, 7.187], [5.139, 10.707, 5.636], [6.042, 6.024, 6.331], [0.309, 10.43, 1.597], [4.584, 2.642, 9.579]], "O": [[4.601, 0.702, 9.497], [4.519, 4.497, 10.424], [8.812, 9.693, 7.807], [9.565, 6.789, 7.276], [0.552, 6.827, 2.01], [7.437, 0.519, 0.584], [5.076, 6.903, 9.382], [6.185, 3.296, 8.862], [9.232, 0.525, 4.48], [5.988, 7.525, 2.974], [3.998, 6.583, 5.297], [9.071, 3.764, 8.252], [2.291, 8.267, 3.184], [2.209, 7.061, 9.59], [4.574, 10.041, 1.75], [0.696, 8.337, 8.164], [6.415, 4.667, 1.609], [6.917, 10.637, 6.119], [9.849, 1.093, 1.626], [6.367, 7.728, 5.657], [7.268, 0.892, 8.484], [9.561, 6.74, 4.326], [3.853, 7.128, 1.08], [7.119, 5.453, 4.86], [8.028, 9.027, 3.966], [8.36, 3.009, 0.535], [2.73, 5.342, 3.323], [0.104, 3.798, 1.496], [1.85, 0.339, 2.555], [10.41, 9.373, 2.948], [1.073, 9.417, 0.372], [4.795, 2.886, 5.956], [3.376, 3.014, 8.198], [4.246, 9.581, 4.501], [2.069, 5.083, 0.567], [9.755, 1.112, 9.886], [4.758, 5.106, 7.376], [4.966, 2.101, 0.627], [3.283, 1.621, 4.189], [10.22, 5.985, 9.908], [2.722, 4.382, 5.83], [0.476, 1.896, 7.431], [0.682, 2.355, 3.8], [2.0, 0.052, 8.91], [9.97, 4.193, 5.534], [2.55, 2.827, 1.935], [7.137, 5.855, 7.801], [6.228, 9.174, 8.138], [1.284, 6.592, 5.095], [0.763, 5.134, 7.425], [5.896, 9.038, 10.684], [1.543, 2.589, 10.319], [7.635, 2.673, 6.101], [8.813, 5.409, 1.72], [7.566, 5.319, 10.184], [3.782, 9.141, 8.969], [4.863, 3.596, 3.377], [5.794, 1.207, 4.314], [8.322, 2.828, 3.536], [10.428, 9.036, 5.362], [3.935, 0.183, 6.947]], "Si": [[2.053, 1.877, 3.171], [8.754, 1.417, 0.336], [2.688, 5.709, 4.879], [4.69, 2.44, 4.413], [5.303, 8.498, 9.257], [7.786, 4.54, 0.839], [3.579, 10.744, 8.473], [3.842, 3.83, 6.897], [1.585, 3.54, 0.812], [7.357, 10.291, 7.686], [9.427, 9.74, 4.241]]}}, "run_times": ["melt and quench on the learned potential PET-MAD-S 1.6 (with VASP's single points, to correct its pressure), 6 runs (98 to 103 atoms): 2,166 to 5,388 s each on 16 vCPUs (AMD EPYC).", "r²SCAN+rVV10 relaxation in VASP, 6 runs (98 to 103 atoms): 622 to 2,976 s each on 16 vCPUs (AMD EPYC, Intel Xeon).", "r²SCAN response to a field in VASP, 4 runs (98 to 103 atoms): 1,852 to 2,724 s each on 16 vCPUs (AMD EPYC, Intel Xeon).", "r²SCAN+rVV10 force constants in VASP, 4 runs (98 to 103 atoms): 1,328 to 1,475 s each on 16 vCPUs (AMD EPYC).", "r²SCAN+rVV10 elastic constants in VASP, 6 runs (98 to 103 atoms): 2,137 to 3,042 s each on 16 vCPUs (AMD EPYC, Intel Xeon).", "HSE06 levels in VASP, 4 runs (98 to 103 atoms): 205 to 368 s each on 16 vCPUs (AMD EPYC).", "r²SCAN optical spectrum in VASP, 4 runs (98 to 103 atoms): 997 to 1,907 s each on 16 vCPUs (AMD EPYC, Intel Xeon)."]}